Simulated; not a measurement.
{"formula": "GaRhF6", "space_group": "C2/m", "property": "effective masses", "method": {"name": "r²SCAN+rVV10 without spin–orbit coupling or phonons, as the bare bands' conductivity masses, averaged over each edge's carriers at 300 K", "program": "The DFT code and BoltzTraP2 26.3.1"}, "notes": ["A carrier's mass is the harmonic mean over directions.", "The distance to the next band is the least at one k-point, among the states within 0.1 eV of the edge.", "Values are capped at 50 mₑ. A heavier mass is only rough, and the interpolation's noise can make it far too light.", "Coordinates of k are in the reciprocal axes of the conventional cell.", "The remaining notes are on the crystal's structure and ground state.", "In our tests on compounds of Rh, Ir, Pd, Pt or Au with oxygen or a halogen, the gap in r²SCAN+rVV10 was typically 30 to 50% narrower than HSE06's, which may itself be too wide."], "caution": "Some of these results are doubtful; see the notes after them.", "structure": {"cell": {"a": 4.878, "b": 8.203, "c": 4.873, "beta": 104.24}, "sites": [["Ga", "2a", 0, 0, 0], ["Rh", "2d", 0, 0.5, 0.5], ["F", "4i", 0.2472, 0, 0.7594], ["F", "8j", 0.2392, 0.1514, 0.2431]], "relaxed_in": "r²SCAN+rVV10", "starting_structure": "a calculated one from the Alexandria database"}, "values": {"electron_mass_mₑ": 3.4, "electron_masses_by_direction_mₑ": {"along [10−1]": 2.0, "along [101]": 2.8, "along b": 28}, "electron_mass_within_layers_mₑ": 2.4, "electron_density_of_states_mass_mₑ": 6.5, "effective_density_of_conduction_states_at_300_K_per_cm3": 4.2e+20, "conduction_bottom_at": "near k = (0.47, 0.01, −0.46)", "distance_to_the_next_conduction_band_eV": 0.17, "hole_mass_mₑ": 7.4, "hole_masses_by_direction_mₑ": {"at 2° from [10−1]": 3.8, "at 2° from [101]": 8.0, "along b": "over 50"}, "hole_mass_within_layers_mₑ": 5.1, "hole_density_of_states_mass_mₑ": 10, "effective_density_of_valence_states_at_300_K_per_cm3": 8e+20, "valence_top_at": "Γ", "distance_to_the_next_valence_band_eV": 0.14}, "ground_state": {"method": "r²SCAN+rVV10", "program": "dft", "energy_above_hull_meV_per_atom": 87, "magnetic_order": "none"}, "notes_on_the_results": {"notes": ["Holes, whose edge lies at Γ: 3.78 mₑ at 2° from [10−1], 7.95 at 2° from [101] and 58 along b, with a harmonic mean of 7.37. Within the layers the mass runs from 3.78 mₑ at 2° from [10−1] to 7.95 at 2° from [101], with a harmonic mean of 5.13. Their density-of-states mass, with all bands and valleys, is 10.1 mₑ. At the edge's own wavevector, the next band lies 0.33 eV lower. Among the states within 0.1 eV of the edge, that vertical distance falls to about 0.14 eV.", "The gap of these bands, 2.23 eV, is well under HSE06's with spin–orbit coupling, 4.10, but HSE06 can overstate the gaps of such compounds, so either may be the nearer."], "on_the_method": {"known_error": "We have no test on bands as narrow as its electrons' and holes', whose masses depend strongly on the functional, and whose real carriers often hop as small polarons."}}, "run_times": {"this_property": ["r²SCAN+rVV10 single point with band energies, 3 runs (8 atoms, 96 k-points): from 6 s (bands at 1 k-point) to 12 s (bands at 149 k-points) on 4 vCPUs (AMD EPYC), summing to 29 s.", "r²SCAN+rVV10 single point with band energies, 3 runs (8 atoms, 96 k-points): from 7 s (bands at 291 k-points) to 8 s (bands at 320 k-points) on 16 vCPUs (AMD EPYC), summing to 23 s.", "BoltzTraP2, band interpolation and Boltzmann transport (8 atoms, 5 bands, 559 irreducible k-points): 12 s on 4 vCPUs (Intel Xeon).", "Together these used 8.9 vCPU-minutes."]}}